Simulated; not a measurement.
{"formula": "Mg3(AsO4)2", "space_group": "P2_1/c", "property": "shifts of the vibrations at Γ with pressure", "method": {"name": "harmonic modes at Γ, from force constants by perturbation theory in r²SCAN, in cells with 2% less and more volume, with the shape and atoms relaxed", "program": "The DFT code, with our own scripts for the modes and their slopes", "known_error": "In our tests on 14 insulators without moments, half of 62 measured slopes, all under 10 cm⁻¹ per GPa, were met within 0.4, and nine in ten within 1.1."}, "notes": ["A Grüneisen parameter is −d ln ν/d ln V, and a slope is that times the frequency over the bulk modulus, both at zero pressure and 0 K.", "In our tests, two codes' Grüneisen parameters differed by up to 0.15 for lines above 170 cm⁻¹, and mostly by up to 0.4 for those from 90 to 150, and none under 90 was compared. For a line near 90 cm⁻¹ that pressure softens fast, they were −5.9 and −4.4.", "Polar modes are taken at their transverse frequencies.", "The cell's angles change too, so the axes' changes needn't add up to the volume's.", "The remaining notes are on the crystal's structure and ground state.", "The gap in r²SCAN is typically 20 to 30% too narrow, by our tests."], "caution": "The crystal's structure or ground state is in some doubt; see the notes after the results.", "values": {"highest_mode_slope_cm-1_per_GPa": 7.1, "highest_mode_gruneisen_parameter": 0.51, "least_gruneisen_parameter_of_modes_from_50_cm-1": -1.1, "modes": [{"frequency_cm-1": 94, "symmetry": "Au", "allowed_in": "infrared", "gruneisen_parameter": -1.1, "slope_cm-1_per_GPa": -1.6, "kinetic_energy_and_motion": "O 49%, As 32%, Mg 19%"}, {"frequency_cm-1": 104, "symmetry": "Bg", "allowed_in": "Raman", "gruneisen_parameter": 0.4, "slope_cm-1_per_GPa": 0.6, "kinetic_energy_and_motion": "O 42%, As 40%, Mg 18%; shifts AsO₄ groups"}, {"frequency_cm-1": 113, "symmetry": "Ag", "allowed_in": "Raman", "gruneisen_parameter": 1.5, "slope_cm-1_per_GPa": 2.5, "kinetic_energy_and_motion": "As 49%, O 37%; shifts AsO₄ groups"}, {"frequency_cm-1": 119, "symmetry": "Ag", "allowed_in": "Raman", "gruneisen_parameter": 1.0, "slope_cm-1_per_GPa": 1.8, "kinetic_energy_and_motion": "As 51%, O 37%; shifts AsO₄ groups"}, {"frequency_cm-1": 134, "symmetry": "Bu", "allowed_in": "infrared", "gruneisen_parameter": -1.0, "slope_cm-1_per_GPa": -2.0, "kinetic_energy_and_motion": "O 50%, As 25%, Mg 25%"}, {"frequency_cm-1": 135, "symmetry": "Au", "allowed_in": "infrared", "gruneisen_parameter": 0.2, "slope_cm-1_per_GPa": 0.4, "kinetic_energy_and_motion": "As 50%, O 28%, Mg 21%; shifts AsO₄ groups"}, {"frequency_cm-1": 139, "symmetry": "Bg", "allowed_in": "Raman", "gruneisen_parameter": -0.1, "slope_cm-1_per_GPa": -0.2, "kinetic_energy_and_motion": "As 54%, O 38%; shifts AsO₄ groups"}, {"frequency_cm-1": 144, "symmetry": "Ag", "allowed_in": "Raman", "gruneisen_parameter": 0.2, "slope_cm-1_per_GPa": 0.4, "kinetic_energy_and_motion": "As 48%, O 41%; shifts AsO₄ groups"}, {"frequency_cm-1": 156, "symmetry": "Bu", "allowed_in": "infrared", "gruneisen_parameter": -0.1, "slope_cm-1_per_GPa": -0.1, "kinetic_energy_and_motion": "O 81%, Mg 18%; turns AsO₄ groups"}, {"frequency_cm-1": 162, "symmetry": "Bg", "allowed_in": "Raman", "gruneisen_parameter": -0.2, "slope_cm-1_per_GPa": -0.4, "kinetic_energy_and_motion": "O 62%, As 36%"}, {"frequency_cm-1": 170, "symmetry": "Bu", "allowed_in": "infrared", "gruneisen_parameter": 0.13, "slope_cm-1_per_GPa": 0.3, "kinetic_energy_and_motion": "O 52%, As 35%"}, {"frequency_cm-1": 175, "symmetry": "Ag", "allowed_in": "Raman", "gruneisen_parameter": -0.33, "slope_cm-1_per_GPa": -0.9, "kinetic_energy_and_motion": "O 97%; turns AsO₄ groups"}, {"frequency_cm-1": 185, "symmetry": "Au", "allowed_in": "infrared", "gruneisen_parameter": 0.21, "slope_cm-1_per_GPa": 0.6, "kinetic_energy_and_motion": "O 51%, Mg 25%, As 23%"}, {"frequency_cm-1": 207, "symmetry": "Bg", "allowed_in": "Raman", "gruneisen_parameter": 0.25, "slope_cm-1_per_GPa": 0.8, "kinetic_energy_and_motion": "O 67%, As 28%"}, {"frequency_cm-1": 216, "symmetry": "Au", "allowed_in": "infrared", "gruneisen_parameter": 0.77, "slope_cm-1_per_GPa": 2.5, "kinetic_energy_and_motion": "O 68%, Mg 18%; turns AsO₄ groups"}, {"frequency_cm-1": 225, "symmetry": "Ag", "allowed_in": "Raman", "gruneisen_parameter": 0.28, "slope_cm-1_per_GPa": 0.9, "kinetic_energy_and_motion": "O 78%, Mg 18%; turns AsO₄ groups"}, {"frequency_cm-1": 228, "symmetry": "Au", "allowed_in": "infrared", "gruneisen_parameter": 1.56, "slope_cm-1_per_GPa": 5.3, "kinetic_energy_and_motion": "Mg 53%, O 47%"}, {"frequency_cm-1": 232, "symmetry": "Bg", "allowed_in": "Raman", "gruneisen_parameter": 0.61, "slope_cm-1_per_GPa": 2.1, "kinetic_energy_and_motion": "Mg 47%, O 44%"}, {"frequency_cm-1": 236, "symmetry": "Bu", "allowed_in": "infrared", "gruneisen_parameter": 1.8, "slope_cm-1_per_GPa": 6.3, "kinetic_energy_and_motion": "Mg 65%, O 33%; stretches Mg–O"}, {"frequency_cm-1": 258, "symmetry": "Au", "allowed_in": "infrared", "gruneisen_parameter": 1.04, "slope_cm-1_per_GPa": 4.0, "kinetic_energy_and_motion": "Mg 58%, O 31%"}, {"frequency_cm-1": 258, "symmetry": "Ag", "allowed_in": "Raman", "gruneisen_parameter": 0.61, "slope_cm-1_per_GPa": 2.3, "kinetic_energy_and_motion": "O 57%, Mg 35%; stretches Mg–O"}, {"frequency_cm-1": 261, "symmetry": "Bg", "allowed_in": "Raman", "gruneisen_parameter": 1.07, "slope_cm-1_per_GPa": 4.2, "kinetic_energy_and_motion": "O 81%, Mg 15%; turns AsO₄ groups"}, {"frequency_cm-1": 263, "symmetry": "Au", "allowed_in": "infrared", "gruneisen_parameter": 0.69, "slope_cm-1_per_GPa": 2.7, "kinetic_energy_and_motion": "Mg 51%, O 48%"}, {"frequency_cm-1": 268, "symmetry": "Bu", "allowed_in": "infrared", "gruneisen_parameter": 2.22, "slope_cm-1_per_GPa": 8.8, "kinetic_energy_and_motion": "Mg 47%, O 42%"}, {"frequency_cm-1": 283, "symmetry": "Bu", "allowed_in": "infrared", "gruneisen_parameter": 1.02, "slope_cm-1_per_GPa": 4.3, "kinetic_energy_and_motion": "Mg 69%, O 29%"}, {"frequency_cm-1": 289, "symmetry": "Au", "allowed_in": "infrared", "gruneisen_parameter": 1.19, "slope_cm-1_per_GPa": 5.1, "kinetic_energy_and_motion": "O 55%, Mg 44%; stretches Mg–O"}, {"frequency_cm-1": 302, "symmetry": "Bu", "allowed_in": "infrared", "gruneisen_parameter": 0.57, "slope_cm-1_per_GPa": 2.5, "kinetic_energy_and_motion": "O 48%, Mg 47%"}, {"frequency_cm-1": 304, "symmetry": "Bg", "allowed_in": "Raman", "gruneisen_parameter": 0.56, "slope_cm-1_per_GPa": 2.5, "kinetic_energy_and_motion": "O 48%, Mg 40%"}, {"frequency_cm-1": 304, "symmetry": "Ag", "allowed_in": "Raman", "gruneisen_parameter": 0.78, "slope_cm-1_per_GPa": 3.5, "kinetic_energy_and_motion": "O 63%, Mg 32%"}, {"frequency_cm-1": 316, "symmetry": "Ag", "allowed_in": "Raman", "gruneisen_parameter": 0.97, "slope_cm-1_per_GPa": 4.5, "kinetic_energy_and_motion": "Mg 46%, O 39%"}, {"frequency_cm-1": 325, "symmetry": "Bg", "allowed_in": "Raman", "gruneisen_parameter": 1.27, "slope_cm-1_per_GPa": 6.1, "kinetic_energy_and_motion": "O 86%; stretches Mg–O"}, {"frequency_cm-1": 328, "symmetry": "Au", "allowed_in": "infrared", "gruneisen_parameter": 1.35, "slope_cm-1_per_GPa": 6.6, "kinetic_energy_and_motion": "Mg 56%, O 41%"}, {"frequency_cm-1": 333, "symmetry": "Bu", "allowed_in": "infrared", "gruneisen_parameter": 0.83, "slope_cm-1_per_GPa": 4.1, "kinetic_energy_and_motion": "O 73%, Mg 25%; stretches Mg–O"}, {"frequency_cm-1": 341, "symmetry": "Au", "allowed_in": "infrared", "gruneisen_parameter": 0.8, "slope_cm-1_per_GPa": 4.0, "kinetic_energy_and_motion": "O 77%, Mg 17%"}, {"frequency_cm-1": 350, "symmetry": "Ag", "allowed_in": "Raman", "gruneisen_parameter": 0.38, "slope_cm-1_per_GPa": 2.0, "kinetic_energy_and_motion": "O 80%; bends AsO₄ groups"}, {"frequency_cm-1": 355, "symmetry": "Bg", "allowed_in": "Raman", "gruneisen_parameter": 0.34, "slope_cm-1_per_GPa": 1.8, "kinetic_energy_and_motion": "O 69%, Mg 17%; bends AsO₄ groups"}, {"frequency_cm-1": 357, "symmetry": "Bu", "allowed_in": "infrared", "gruneisen_parameter": 0.95, "slope_cm-1_per_GPa": 5.0, "kinetic_energy_and_motion": "O 49%, Mg 45%"}, {"frequency_cm-1": 362, "symmetry": "Au", "allowed_in": "infrared", "gruneisen_parameter": 0.1, "slope_cm-1_per_GPa": 0.6, "kinetic_energy_and_motion": "Mg 71%, O 16%; stretches Mg–O"}, {"frequency_cm-1": 371, "symmetry": "Bu", "allowed_in": "infrared", "gruneisen_parameter": 1.32, "slope_cm-1_per_GPa": 7.3, "kinetic_energy_and_motion": "O 56%, Mg 28%, As 17%; bends AsO₄ groups"}, {"frequency_cm-1": 389, "symmetry": "Ag", "allowed_in": "Raman", "gruneisen_parameter": 0.24, "slope_cm-1_per_GPa": 1.4, "kinetic_energy_and_motion": "O 77%, As 22%; bends AsO₄ groups"}, {"frequency_cm-1": 404, "symmetry": "Au", "allowed_in": "infrared", "gruneisen_parameter": 1.45, "slope_cm-1_per_GPa": 8.7, "kinetic_energy_and_motion": "O 63%, Mg 30%; bends AsO₄ groups"}, {"frequency_cm-1": 407, "symmetry": "Bg", "allowed_in": "Raman", "gruneisen_parameter": 0.7, "slope_cm-1_per_GPa": 4.2, "kinetic_energy_and_motion": "O 51%, Mg 37%; stretches Mg–O"}, {"frequency_cm-1": 410, "symmetry": "Bu", "allowed_in": "infrared", "gruneisen_parameter": 0.34, "slope_cm-1_per_GPa": 2.1, "kinetic_energy_and_motion": "Mg 72%, As 15%; stretches Mg–O"}, {"frequency_cm-1": 413, "symmetry": "Bu", "allowed_in": "infrared", "gruneisen_parameter": 0.51, "slope_cm-1_per_GPa": 3.2, "kinetic_energy_and_motion": "O 47%, Mg 33%, As 19%; bends AsO₄ groups"}, {"frequency_cm-1": 443, "symmetry": "Au", "allowed_in": "infrared", "gruneisen_parameter": 0.92, "slope_cm-1_per_GPa": 6.0, "kinetic_energy_and_motion": "O 61%, Mg 28%; bends AsO₄ groups"}, {"frequency_cm-1": 445, "symmetry": "Bg", "allowed_in": "Raman", "gruneisen_parameter": 0.58, "slope_cm-1_per_GPa": 3.8, "kinetic_energy_and_motion": "Mg 44%, O 39%, As 17%"}, {"frequency_cm-1": 453, "symmetry": "Ag", "allowed_in": "Raman", "gruneisen_parameter": 1.31, "slope_cm-1_per_GPa": 8.8, "kinetic_energy_and_motion": "O 66%, Mg 30%; stretches Mg–O"}, {"frequency_cm-1": 467, "symmetry": "Ag", "allowed_in": "Raman", "gruneisen_parameter": 1.36, "slope_cm-1_per_GPa": 9.4, "kinetic_energy_and_motion": "Mg 68%, O 21%; stretches Mg–O"}, {"frequency_cm-1": 468, "symmetry": "Bg", "allowed_in": "Raman", "gruneisen_parameter": 1.3, "slope_cm-1_per_GPa": 9.1, "kinetic_energy_and_motion": "O 76%, Mg 23%; stretches Mg–O"}, {"frequency_cm-1": 479, "symmetry": "Bu", "allowed_in": "infrared", "gruneisen_parameter": 1.23, "slope_cm-1_per_GPa": 8.7, "kinetic_energy_and_motion": "O 63%, Mg 33%; bends AsO₄ groups"}, {"frequency_cm-1": 487, "symmetry": "Au", "allowed_in": "infrared", "gruneisen_parameter": 0.87, "slope_cm-1_per_GPa": 6.3, "kinetic_energy_and_motion": "O 54%, Mg 31%, As 16%; bends AsO₄ groups"}, {"frequency_cm-1": 492, "symmetry": "Ag", "allowed_in": "Raman", "gruneisen_parameter": 0.69, "slope_cm-1_per_GPa": 5.0, "kinetic_energy_and_motion": "O 81%, As 18%; bends AsO₄ groups"}, {"frequency_cm-1": 494, "symmetry": "Bu", "allowed_in": "infrared", "gruneisen_parameter": 0.9, "slope_cm-1_per_GPa": 6.6, "kinetic_energy_and_motion": "O 79%; bends AsO₄ groups"}, {"frequency_cm-1": 505, "symmetry": "Au", "allowed_in": "infrared", "gruneisen_parameter": 1.14, "slope_cm-1_per_GPa": 8.6, "kinetic_energy_and_motion": "O 66%, Mg 30%; stretches Mg–O"}, {"frequency_cm-1": 512, "symmetry": "Ag", "allowed_in": "Raman", "gruneisen_parameter": 0.88, "slope_cm-1_per_GPa": 6.7, "kinetic_energy_and_motion": "O 75%, Mg 18%; bends AsO₄ groups"}, {"frequency_cm-1": 524, "symmetry": "Bg", "allowed_in": "Raman", "gruneisen_parameter": 0.86, "slope_cm-1_per_GPa": 6.7, "kinetic_energy_and_motion": "O 81%, Mg 16%; bends AsO₄ groups"}, {"frequency_cm-1": 532, "symmetry": "Bg", "allowed_in": "Raman", "gruneisen_parameter": 0.81, "slope_cm-1_per_GPa": 6.4, "kinetic_energy_and_motion": "O 74%, Mg 17%; bends AsO₄ groups"}, {"frequency_cm-1": 556, "symmetry": "Bu", "allowed_in": "infrared", "gruneisen_parameter": 0.81, "slope_cm-1_per_GPa": 6.7, "kinetic_energy_and_motion": "O 69%, Mg 28%; bends AsO₄ groups"}, {"frequency_cm-1": 564, "symmetry": "Au", "allowed_in": "infrared", "gruneisen_parameter": 0.59, "slope_cm-1_per_GPa": 4.9, "kinetic_energy_and_motion": "O 68%, Mg 25%; bends AsO₄ groups"}, {"frequency_cm-1": 782, "symmetry": "Ag", "allowed_in": "Raman", "gruneisen_parameter": 0.3, "slope_cm-1_per_GPa": 3.5, "kinetic_energy_and_motion": "O 83%, As 16%; stretches As–O antisymmetrically"}, {"frequency_cm-1": 792, "symmetry": "Au", "allowed_in": "infrared", "gruneisen_parameter": 0.29, "slope_cm-1_per_GPa": 3.5, "kinetic_energy_and_motion": "O 84%, As 15%; stretches As–O antisymmetrically"}, {"frequency_cm-1": 799, "symmetry": "Bu", "allowed_in": "infrared", "gruneisen_parameter": 0.25, "slope_cm-1_per_GPa": 3.0, "kinetic_energy_and_motion": "O 82%, As 17%; stretches As–O antisymmetrically"}, {"frequency_cm-1": 837, "symmetry": "Bg", "allowed_in": "Raman", "gruneisen_parameter": 0.26, "slope_cm-1_per_GPa": 3.3, "kinetic_energy_and_motion": "O 85%; stretches As–O"}, {"frequency_cm-1": 845, "symmetry": "Ag", "allowed_in": "Raman", "gruneisen_parameter": 0.32, "slope_cm-1_per_GPa": 4.0, "kinetic_energy_and_motion": "O 86%; stretches As–O"}, {"frequency_cm-1": 849, "symmetry": "Bu", "allowed_in": "infrared", "gruneisen_parameter": 0.32, "slope_cm-1_per_GPa": 4.0, "kinetic_energy_and_motion": "O 85%; stretches As–O antisymmetrically"}, {"frequency_cm-1": 849, "symmetry": "Bg", "allowed_in": "Raman", "gruneisen_parameter": 0.39, "slope_cm-1_per_GPa": 5.0, "kinetic_energy_and_motion": "O 81%, As 18%; stretches As–O antisymmetrically"}, {"frequency_cm-1": 849, "symmetry": "Au", "allowed_in": "infrared", "gruneisen_parameter": 0.57, "slope_cm-1_per_GPa": 7.2, "kinetic_energy_and_motion": "O 83%, As 17%; stretches As–O antisymmetrically"}, {"frequency_cm-1": 858, "symmetry": "Au", "allowed_in": "infrared", "gruneisen_parameter": 0.37, "slope_cm-1_per_GPa": 4.8, "kinetic_energy_and_motion": "O 83%, As 16%; stretches As–O antisymmetrically"}, {"frequency_cm-1": 866, "symmetry": "Bu", "allowed_in": "infrared", "gruneisen_parameter": 0.59, "slope_cm-1_per_GPa": 7.5, "kinetic_energy_and_motion": "O 83%, As 15%; stretches As–O antisymmetrically"}, {"frequency_cm-1": 878, "symmetry": "Ag", "allowed_in": "Raman", "gruneisen_parameter": 0.57, "slope_cm-1_per_GPa": 7.4, "kinetic_energy_and_motion": "O 91%; stretches As–O"}, {"frequency_cm-1": 883, "symmetry": "Bu", "allowed_in": "infrared", "gruneisen_parameter": 0.61, "slope_cm-1_per_GPa": 8.0, "kinetic_energy_and_motion": "O 93%; stretches As–O"}, {"frequency_cm-1": 892, "symmetry": "Au", "allowed_in": "infrared", "gruneisen_parameter": 0.56, "slope_cm-1_per_GPa": 7.3, "kinetic_energy_and_motion": "O 92%; stretches As–O"}, {"frequency_cm-1": 901, "symmetry": "Bg", "allowed_in": "Raman", "gruneisen_parameter": 0.53, "slope_cm-1_per_GPa": 7.0, "kinetic_energy_and_motion": "O 90%; stretches As–O"}, {"frequency_cm-1": 905, "symmetry": "Ag", "allowed_in": "Raman", "gruneisen_parameter": 0.55, "slope_cm-1_per_GPa": 7.4, "kinetic_energy_and_motion": "O 90%; stretches As–O"}, {"frequency_cm-1": 933, "symmetry": "Bg", "allowed_in": "Raman", "gruneisen_parameter": 0.51, "slope_cm-1_per_GPa": 7.1, "kinetic_energy_and_motion": "O 84%, As 15%; stretches As–O antisymmetrically"}], "bulk_modulus_GPa": 67, "percent_change_of_axes_for_1_percent_of_volume": {"a": 0.08, "b": 0.41, "c": 0.31}}, "structure": {"cell": {"a": 5.313, "b": 8.326, "c": 9.012, "beta": 120.39}, "sites": [["Mg", "2a", 0, 0, 0], ["Mg", "4e", 0.0028, 0.1428, 0.6033], ["As", "4e", 0.349, 0.6961, 0.3054], ["O", "4e", 0.1727, 0.6244, 0.7413], ["O", "4e", 0.2014, 0.5654, 0.1403], ["O", "4e", 0.2652, 0.6474, 0.4573], ["O", "4e", 0.2899, 0.199, 0.115]], "relaxed_in": "r²SCAN", "starting_structure": "a calculated one from the Materials Project"}, "ground_state": {"method": "r²SCAN", "program": "dft", "energy_above_hull_meV_per_atom": 7, "magnetic_order": "none"}, "notes_on_the_results": {"notes": ["A separate calculation of its harmonic spectrum, by frozen waves, found no imaginary mode at its own wavevectors.", "The remaining notes are on the crystal's structure and ground state.", "The crystal lies 7 meV per atom above another structure of this formula, one from the Materials Project in space group I-4."]}, "run_times": {"this_property": ["r²SCAN relaxation in a fixed cell, 7 runs (26 atoms, 112 k-points): from 13 s (1 step) to 28 s (5 steps) on 16 vCPUs (AMD EPYC), summing to 2.6 min.", "r²SCAN DFPT Γ-point phonons with their ground state, 3 runs (26 atoms, 36 k-points): 57 to 99 s each on 16 vCPUs (Intel Xeon), summing to 3.8 min.", "Together these used 1.7 vCPU-hours."]}}